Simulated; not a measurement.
{"formula": "Ca3OsO6", "space_group": "P2_1/c", "property": "effective masses", "method": {"name": "r²SCAN without spin–orbit coupling or phonons, as the bare bands' conductivity masses, averaged over each edge's carriers at 300 K", "program": "The DFT code and BoltzTraP2 26.3.1", "known_error": "We have no test on magnets or on bands as narrow as its electrons' and holes', whose masses depend strongly on the functional, and whose real carriers often hop as small polarons."}, "notes": ["A carrier's mass is the harmonic mean over directions.", "The distance to the next band is the least at one k-point, among the states within 0.1 eV of the edge.", "Spin–orbit coupling on its heavy atoms can change the masses markedly.", "The moments are held in their order, which a real crystal may have lost at 300 K. Another order, even of nearly the same energy, can halve or double a heavy mass.", "The remaining notes are on the crystal's structure and ground state.", "The measured crystal that matches it was made under high pressure, and may be only metastable at normal pressure.", "The magnetic orders were compared without spin–orbit coupling, which is strong on Os, and can change which is lowest.", "r²SCAN can choose the wrong magnetic order, or give one to a crystal that really has none."], "caution": "Some of these results are doubtful; see the notes after them.", "values": {"electron_mass_mₑ": 6.4, "electron_masses_by_direction_mₑ": {"at 20° from [101]": 4.9, "along b": 5.4, "at 16° from [10−1]": 12}, "electron_density_of_states_mass_mₑ": 9.6, "effective_density_of_conduction_states_at_300_K_per_cm3": 7.5e+20, "distance_to_the_next_conduction_band_of_its_spin_eV": 0.0, "hole_mass_mₑ": 8.0, "hole_masses_by_direction_mₑ": {"along b": 3.7, "at 10° from the normal to the bc plane": 14, "at 10° from c": 29}, "hole_density_of_states_mass_mₑ": 12, "effective_density_of_valence_states_at_300_K_per_cm3": 1.1e+21, "distance_to_the_next_valence_band_of_its_spin_eV": 0.0}, "structure": {"cell": {"a": 5.531, "b": 5.797, "c": 9.658, "beta": 124.6}, "sites": [["Ca", "2a", 0, 0, 0], ["Ca", "4e", 0.2249, 0.0614, 0.7447], ["Os", "2d", 0.5, 0, 0.5], ["O", "4e", 0.1603, 0.1811, 0.4434], ["O", "4e", 0.2654, 0.7261, 0.4321], ["O", "4e", 0.3889, 0.0478, 0.2745]], "relaxed_in": "r²SCAN", "starting_structure": "a measured one from the Crystallography Open Database"}, "ground_state": {"method": "r²SCAN", "program": "dft", "energy_above_hull_meV_per_atom": 0, "magnetic_order": "antiferromagnetic"}, "notes_on_the_results": {"notes": ["Two bands of one spin meet at the conduction bottom.", "Two bands of one spin meet at the valence top.", "The gap of these bands, 0.21 eV, is well under HSE06's, 1.37, but HSE06 can overstate the gaps of such compounds, so either may be the nearer.", "The real crystal may be a metal, without these band edges.", "The magnetic cell is twice as large as the crystal's primitive cell. That folds the bands, so the next band can be the same one, brought from another wavevector.", "The remaining notes are on the crystal's structure and ground state.", "The ground state's band edges weren't searched for again with spin–orbit coupling, so its gap with that may be too wide.", "Without a U, the gap in r²SCAN of a compound with moments on an open d shell can be several times too narrow."]}, "run_times": {"this_property": ["r²SCAN single point with band energies, 6 runs (40 atoms, 216 k-points, spin-polarised): from 80 s (bands at 39 k-points) to 3.7 min (bands at 320 k-points) on 16 vCPUs (AMD EPYC), summing to 15 min.", "BoltzTraP2, band interpolation and Boltzmann transport (40 atoms, 12 bands, 534 irreducible k-points): 7 s on 4 vCPUs (AMD EPYC).", "Together these used 4.0 vCPU-hours."]}}